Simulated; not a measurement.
{"formula": "TaNi3", "space_group": "P2_1/m", "property": "relaxed structure and ground state", "method": {"name": "r²SCANh", "program": "dft", "in_general": "The crystal is relaxed with density functional theory in a plane-wave PAW code, using r²SCANh, a hybrid of r²SCAN with a tenth of exact exchange, with spin. DFT starts from a learned potential's guess (PET-MAD or PET-OMat) where that lies near the starting structure, and from the starting structure too where the guess goes far. A few collinear magnetic orders are tried wherever a moment survives, and the relaxation keeps the starting symmetry unless such an order lowers it. All this is at 0 K, for perfectly ordered crystals, without zero-point energy, spin–orbit coupling, a Hubbard U or long-range dispersion forces. Here r²SCAN relaxes each crystal first and searches its magnetic orders. r²SCANh then relaxes it again on a coarser k-mesh, and its energy is corrected to the usual mesh by the change that r²SCAN shows between the two. That leaves an error of about 2 meV per atom in an insulator, and up to 20 in a metal. Where both functionals give a crystal no moments and a gap of over 0.15 eV, and r²SCAN shows that the coarser mesh displaces its structure, that is corrected in the same way.", "caveats": ["Elemental Ni's magnetic order and energy are in doubt, since its d orbitals have several states. In our tests in HSE06, a ferromagnet of lower symmetry lay 0.05 eV per atom below the cubic one that was compared."]}, "notes": ["r²SCANh began from r²SCAN's result, and ran on a coarser k-mesh. Its energy is corrected to the usual mesh by the change that r²SCAN shows between the two, which in a metal leaves it uncertain by 5 to 20 meV per atom.", "Elemental Ni's magnetic order and energy are in doubt, since its d orbitals have several states. In our tests in HSE06, a ferromagnet of lower symmetry lay 0.05 eV per atom below the cubic one that was compared."], "values": {"volume_Å3_per_atom": 11.87, "density_g_per_cm3": 12.48, "formation_energy_eV_per_atom": -0.326, "band_gap_eV": 0.0, "magnetic_order": "none"}, "structure": {"cell": {"a": 4.487, "b": 5.053, "c": 8.538, "beta": 101.02}, "sites": [["Ta", "2e", 0.1128, 0.25, 0.3775], ["Ta", "2e", 0.289, 0.25, 0.8724], ["Ni", "2e", 0.7004, 0.25, 0.127], ["Ni", "2e", 0.8673, 0.25, 0.6231], ["Ni", "4f", 0.2055, 0.0011, 0.1233], ["Ni", "4f", 0.3857, 0.5027, 0.6267]], "relaxed_in": "r²SCANh", "starting_structure": "a calculated one from the Materials Project", "before_relaxation": {"space_group": "P2_1/m", "cell": {"a": 4.5, "b": 5.078, "c": 8.564, "beta": 100.88}, "sites": [["Ta", "2e", 0.1125, 0.25, 0.3782], ["Ta", "2e", 0.2895, 0.25, 0.8725], ["Ni", "2e", 0.7021, 0.25, 0.1266], ["Ni", "2e", 0.8658, 0.25, 0.6238], ["Ni", "4f", 0.2058, 0.0013, 0.1232], ["Ni", "4f", 0.3859, 0.5026, 0.6267]]}}, "notes_on_the_results": {"notes": ["Relaxed TaNi₃: space group P2_1/m, 16 atoms in the primitive cell, 11.87 Å³ per atom, 12.48 g/cm³", "Neighbours: Ta1 has 12 Ni at 2.53 to 2.61 Å [anticuboctahedron]. Ta2 has 12 Ni at 2.53 to 2.59 Å [cuboctahedron]. Ni1 has 4 Ta (2 at 2.53, 1 at 2.55 and 1 at 2.57 Å) and 8 Ni at 2.54 to 2.60 Å [cuboctahedron]. Ni2 has 8 Ni at 2.52 to 2.65 Å and 4 Ta (2 at 2.53, 1 at 2.55 and 1 at 2.56 Å) [anticuboctahedron]. Ni3 has 8 Ni at 2.52 to 2.60 Å and 4 Ta at 2.56 to 2.61 Å [cuboctahedron]. Ni4 has 8 Ni at 2.50 to 2.65 Å and 4 Ta (2 at 2.56 and 2 at 2.58 Å) [anticuboctahedron]. The shortest Ta–Ta distance is 3.55 Å.", "Formation energy: −0.326 eV per atom, from bcc Ta (space group Im-3m) and ferromagnetic fcc Ni (space group Fm-3m).", "Magnetism: no moments. No lower state with moments came from a search in r²SCAN, or from a start with high spins in r²SCANh.", "r²SCAN had relaxed the crystal to 12.00 Å³ per atom.", "Band gap (r²SCANh): none, so it is a metal."]}, "run_times": {"this_calculation": ["r²SCAN single point, 5 runs (16 atoms): from 8 s (75 k-points) to 42 s (168 k-points, light settings) on 4 vCPUs, summing to 2.3 min.", "r²SCAN single point, 2 runs (16 atoms, 440 k-points): 16 s each on 16 vCPUs (AMD EPYC).", "r²SCAN relaxation (16 atoms, 192 k-points, 6 steps): 18 s on 16 vCPUs (AMD EPYC).", "r²SCANh single point (16 atoms, 75 k-points): 3.4 min on 16 vCPUs (Intel Xeon).", "r²SCANh single point, 2 runs (16 atoms, 75 k-points, spin-polarised): 4.2 to 12 min each on 32 vCPUs (AMD EPYC).", "r²SCANh relaxation (16 atoms, 75 k-points, 5 steps): 8.8 min on 16 vCPUs (AMD EPYC).", "Together these used 12 vCPU-hours."]}}